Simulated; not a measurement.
{"formula": "Sr8Si11", "space_group": "Imm2", "property": "relaxed structure and formation energy", "method": {"name": "r²SCAN", "program": "dft", "known_error": "On alloys and other crystals with few anions or none in our tests, it missed measured formation enthalpies by 0.05 eV per atom and volumes by 1.5% on average. Its competing phases and elements may have used any of our builds. Put on one zero, their energies agreed within 0.13 meV per atom in nine of ten, but about one magnetic run in fifty ended in another state."}, "notes": ["A learned potential took the relaxation's first steps, and DFT finished it. No distortion of lower symmetry was looked for, except any that an order of spins or orbitals brings, so the crystal may be unstable against one.", "The hull is built from a list of measured and predicted phases of these elements, in the same method. Most of those were relaxed by a learned potential and then loosely by DFT, which in a few left the potential's cell as it was.", "The states at the Fermi level are averaged over about 0.1 eV.", "A label such as Sr1 counts that element's sites, in the structure's order.", "The formation energy is relative to fcc Sr (ferromagnetic in r²SCAN, unlike the real metal; the moments lower that metal by about 8 meV per Sr atom) and diamond Si.", "Our list of phases has no other structure of this formula, so none was compared."], "structure": {"cell": {"a": 4.712, "b": 8.139, "c": 25.536}, "sites": [["Sr", "2a", 0, 0, 0], ["Sr", "2a", 0, 0, 0.2683], ["Sr", "2b", 0, 0.5, -0.0006], ["Sr", "2b", 0, 0.5, 0.2703], ["Sr", "4d", 0, 0.2471, 0.1396], ["Sr", "4d", 0, 0.249, 0.8677], ["Si", "2a", 0, 0, 0.4002], ["Si", "2a", 0, 0, 0.5879], ["Si", "2a", 0, 0, 0.6826], ["Si", "2b", 0, 0.5, 0.4049], ["Si", "2b", 0, 0.5, 0.6824], ["Si", "4d", 0, 0.244, 0.4551], ["Si", "4d", 0, 0.2505, 0.7368], ["Si", "4d", 0, 0.2608, 0.5484]], "relaxed_in": "r²SCAN", "before_relaxation": {"source": "a guess, made by putting other elements into another crystal's structure, and relaxing or resizing it with learned potentials", "space_group": "Imm2", "cell": {"a": 4.727, "b": 8.137, "c": 25.463}, "sites": [["Sr", "2a", 0, 0, 0], ["Sr", "2a", 0, 0, 0.2669], ["Sr", "2b", 0, 0.5, 0], ["Sr", "2b", 0, 0.5, 0.2699], ["Sr", "4d", 0, 0.2471, 0.1382], ["Sr", "4d", 0, 0.2487, 0.8673], ["Si", "2a", 0, 0, 0.3987], ["Si", "2a", 0, 0, 0.588], ["Si", "2a", 0, 0, 0.6831], ["Si", "2b", 0, 0.5, 0.4042], ["Si", "2b", 0, 0.5, 0.6812], ["Si", "4d", 0, 0.2417, 0.454], ["Si", "4d", 0, 0.2509, 0.7367], ["Si", "4d", 0, 0.2616, 0.5474]]}}, "values": {"formation_energy_eV_per_atom": -0.462, "energy_above_hull_meV_per_atom": 27, "cohesive_energy_eV_per_atom": 3.92, "band_gap_eV": 0.0, "states_at_fermi_level_per_eV_per_atom": 0.47, "unenhanced_sommerfeld_coefficient_mJ_per_K2_per_mol_of_atoms": 1.11, "density_g_per_cm3": 3.42, "volume_Å3_per_atom": 25.77, "magnetic_order": "none", "dimensions_of_bonding": 3, "is_polar": true, "nearest_neighbours_Å": {"Si–Si": 2.35, "Sr–Si": 3.21}, "neighbours": {"Sr1 and Sr5": "10 Si at 3.28 to 3.42 Å and 6 Sr at 3.85 to 4.13 Å", "Sr2 and Sr6": "7 Si at 3.21 to 3.37 Å and 8 Sr at 3.85 to 4.09 Å", "Sr3": "12 Si at 3.26 to 3.46 Å and 2 Sr at 3.94 Å", "Sr4": "7 Si (4 at 3.23, 2 at 3.25 and 1 at 3.44 Å) and 8 Sr (2 at 3.92, 4 at 3.98 and 2 at 4.07 Å)", "Si1, Si4 and Si7": "2 Si at 2.43 to 2.46 Å (110 to 117° apart) and 7 Sr at 3.21 to 3.46 Å", "Si2": "3 Si (2 at 2.35 and 1 at 2.42 Å) and 6 Sr (2 at 3.26 and 4 at 3.40 Å)", "Si3": "3 Si (1 at 2.42 and 2 at 2.46 Å) and 6 Sr (2 at 3.25 and 4 at 3.32 Å)", "Si5 and Si8": "2 Si at 2.35 to 2.46 Å (111 to 112° apart) and 6 Sr at 3.22 to 3.41 Å", "Si6": "3 Si (1 at 2.39, 1 at 2.43 and 1 at 2.45 Å) and 6 Sr (2 at 3.25, 2 at 3.28 and 2 at 3.35 Å)"}, "lowest_mixture_of_other_formulas": [{"formula": "SrSi", "space_group": "Cmcm", "share_of_atoms": 0.526, "formation_energy_eV_per_atom": -0.547, "structure_is_from": "the Materials Project"}, {"formula": "SrSi2", "space_group": "P4_132", "share_of_atoms": 0.474, "formation_energy_eV_per_atom": -0.424, "structure_is_from": "the Materials Project"}], "energy_above_that_mixture_meV_per_atom": 27}, "notes_on_the_results": {"notes": ["The relaxed crystal is itself among the listed phases, one built by analogy with a form of Yb₈Si₁₁.", "No lower state came from starting with parallel or opposed spins."]}, "run_times": {"relaxation_and_ground_state": ["The learned potential PET-MAD, first guess at the structure, which DFT may not use (19 atoms): 12 s on 4 vCPUs (AMD EPYC).", "r²SCAN single point, 2 runs (19 atoms): 24 s (80 k-points, light settings) and 29 s (25 k-points, spin-polarised) on 4 vCPUs (AMD EPYC).", "r²SCAN single point, 10 runs (19 atoms): from 11 s to 22 s (both of those: 80 k-points, spin-polarised, light settings) on 16 vCPUs (AMD EPYC), summing to 2.6 min.", "r²SCAN relaxation (19 atoms, 96 k-points, 5 steps): 21 s on 16 vCPUs (AMD EPYC).", "r²SCAN single point with band energies (19 atoms, 96 k-points, bands at 93 k-points): 21 s on 16 vCPUs (AMD EPYC).", "Together these used 57 vCPU-minutes."]}}